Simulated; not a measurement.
{"formula": "RbPb2CeCl8", "space_group": "P2/m", "property": "orbital make-up of the electronic states", "method": {"name": "r²SCAN+U (U = 1 eV on Ce), with Löwdin's projections of the states", "program": "dft", "known_error": "We haven't tested it with a U on an f shell, and without a U another choice of orbitals often changes a share by 10 to 60% of itself, and typically moves a centre by 0.1 eV, or by 0.3 for an early metal's d and 0.7 for a metal's p."}, "notes": ["The DFT code projects the states on free atoms' orbitals, made orthogonal by Löwdin's method, and our own script averages over energy, so counts and shares are approximate.", "A shell's centre is the mean energy of the middle 80% of its filled states, over all its element's atoms, and its marks are the means around their 10% and 90% points. Its count includes its share of the bonds, so a formally empty shell has one too.", "Energies are from the valence-band top, and states are counted down to −12 eV, or −17 for Rb 4p, Pb 6s, Pb 6p, Ce 5d and Cl 3p. A shell may have gaps between its marks, so its centre is a mean and needn't be a level. Weight in a distant band can pull a mark far out, and the centre too.", "The U lowers the filled states of the shell that it acts on and raises the empty ones, so these figures depend on its size.", "The shares of the highest filled and the lowest empty state are means over any states that are degenerate with them. Those within 0.3 eV can differ, since a flatter band nearby can outweigh that state.", "The rest of the states lies in shells that aren't named, such as most elements' outer s, or in no orbital, as between the atoms. Most metals' empty p shells aren't projected on, so their neighbours' counts and shares take in part of that weight.", "The d shell of Ce is wide enough to take in part of the neighbours' states, so its weight in the filled states can be too high.", "These states are calculated without spin–orbit coupling, which would split Ce 4f, Pb 6p and Rb 4p.", "The remaining notes are on the crystal's structure and ground state.", "In our tests on UO₂, CeO₂ and CeF₃, the gap in r²SCAN+U was about 1 to 3 eV too narrow (against the measured gaps in Chen and Kaltsoyannis, J. Phys. Chem. C 126, 11426, 2022; Lukens et al., Chemical Science, 2023; and Itoh et al., Journal of Luminescence, 2009).", "With spin–orbit coupling a gap in r²SCAN+U is usually too narrow, so it needn't be nearer the real one than the gap without.", "r²SCAN+U can choose the wrong magnetic order, or give one to a crystal that really has none."], "caution": "The crystal's structure or ground state is in some doubt; see the notes after the results.", "structure": {"cell": {"a": 6.644, "b": 9.047, "c": 6.817, "beta": 90.7}, "sites": [["Rb", "1a", 0, 0, 0], ["Pb", "2l", 0.5, 0.2462, 0.5], ["Ce", "1b", 0, 0.5, 0], ["Cl", "2m", 0.2698, 0, 0.618], ["Cl", "2n", 0.2467, 0.5, 0.6679], ["Cl", "4o", 0.2467, 0.2819, 0.154]], "relaxed_in": "r²SCAN+U (U = 1 eV on Ce)", "starting_structure": "a calculated one from the Alexandria database"}, "values": {"filled_shells": {"Rb 4p": {"electrons_per_atom": 6.0, "centre_eV": -9.89, "lower_mark_eV": -9.9, "upper_mark_eV": -9.9}, "Pb 6s": {"electrons_per_atom": 2.0, "centre_eV": -7.11, "lower_mark_eV": -8.5, "upper_mark_eV": -1.7}, "Pb 6p": {"electrons_per_atom": 1.2, "centre_eV": null, "lower_mark_eV": null, "upper_mark_eV": -3.0}, "Ce 5d": {"electrons_per_atom": 1.5, "centre_eV": null, "lower_mark_eV": null, "upper_mark_eV": -2.5}, "Ce 4f": {"electrons_per_atom": 1.2, "centre_eV": -0.17, "lower_mark_eV": -2.3, "upper_mark_eV": 0.0}, "Cl 3p": {"electrons_per_atom": 5.5, "centre_eV": -2.77, "lower_mark_eV": -3.8, "upper_mark_eV": -2.0}}, "shares_within_0.3_eV_of_the_valence_band_top_percent": {"Ce 4f": 100}, "shares_within_0.3_eV_of_the_conduction_band_bottom_percent": {"Ce 4f": 95, "Cl 3p": 2, "Pb 6p": 1, "the rest": 1}, "shares_of_the_highest_filled_state_percent": {"Ce 4f": 100}, "shares_of_the_lowest_empty_state_percent": {"Ce 4f": 94, "Pb 6p": 4, "Cl 3p": 1, "the rest": 2}, "other_spins_edge_below_the_valence_band_top_eV": 1.28, "other_spins_edge_above_the_conduction_band_bottom_eV": 0.48, "top_and_bottom_have_opposite_spins": false}, "ground_state": {"method": "r²SCAN+U", "program": "dft", "energy_above_hull_meV_per_atom": 65, "magnetic_order": "ferromagnetic", "kind_of_order_is_decided_in_this_method": false}, "notes_on_the_results": {"notes": ["Part of Pb 6p lies far down, among the s bands, which pull its lower mark down to −15.0 eV, and can pull its centre too, which comes out at −5.12 eV, so neither is given as a value.", "Part of Ce 5d lies far down, among the s bands, which pull its lower mark down to −15.1 eV, and can pull its centre too, which comes out at −4.89 eV, so neither is given as a value.", "The highest energy at which Rb 4p holds most of the states is −9.87 eV, and the next band begins 1.75 eV above that.", "The remaining notes are on the crystal's structure and ground state.", "The magnetic order is undecided, since the lowest states are too close to rank with confidence.", "The electrons with a U may settle in several states, and this is the lowest that a search found in this cell."]}, "run_times": {"this_property": ["r²SCAN+U single point with density of states (12 atoms, 48 k-points, 432-point k-mesh for the density of states, spin-polarised): 1.7 min on 16 vCPUs (Intel Xeon)."]}}